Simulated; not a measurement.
{"formula": "GaNb3O9", "space_group": "Pmc2_1", "property": "Seebeck coefficient against doping and temperature", "of": {"carriers": "holes"}, "method": {"name": "Boltzmann equation at a constant relaxation time, on r²SCAN's bands with spin–orbit coupling", "program": "The DFT code and BoltzTraP2 26.3.1", "known_error": "In our only tests with gaps over 1 eV in r²SCAN, on three oxides and TiCoSb, whose gaps reach 2.2 eV, it fell short of all 14 measured coefficients, typically by a third. Our checks add no k-points between the lines that a note describes, so a value can occasionally be off by several times what they show, above all where many bands cross near an edge, as in a supercell."}, "notes": ["Each mass is that of one parabolic band with as many holes and the same conductivity or Seebeck coefficient.", "The values without an axis are for grains of all orientations side by side.", "While one sign of carrier conducts, the coefficient depends on how the relaxation time changes with energy, and not on its length. The second set of values has scattering in proportion to the density of states, which in doped crystals missed measurements by more, nearly always falling short, and sometimes had the wrong sign.", "Doping only moves the Fermi level in the static crystal's bands, which is crude at 10²¹ per cm³. Phonon drag and polarons are left out, and whether the crystal can be so doped or so heated isn't calculated.", "The remaining notes are on the crystal's structure and ground state.", "In a wide-gap oxide of Ti, V, Nb, Ta, Mo or W, the gap in r²SCAN is typically 0 to 15% below the measured edge of absorption, by our tests."], "caution": "Some of these results are doubtful; see the notes after them.", "values": {"net_doping_per_cm3": [1e+18, 1e+19, 1e+20, 1e+21], "seebeck_coefficient_microvolt_per_K": {"300 K": [692, 494, 298, 114], "600 K": [768, 569, 371, 179], "900 K": [817, 619, 421, 226]}, "seebeck_coefficient_with_scattering_by_density_of_states_microvolt_per_K": {"300 K": [646, 448, 254, 84], "600 K": [723, 524, 326, 132], "900 K": [768, 570, 372, 175]}, "seebeck_coefficient_by_axis_microvolt_per_K": {"a": {"300 K": [683, 485, 288, 103], "600 K": [750, 552, 354, 159], "900 K": [795, 597, 399, 203]}, "b": {"300 K": [702, 503, 307, 121], "600 K": [772, 573, 375, 180], "900 K": [815, 616, 418, 222]}, "c": {"300 K": [695, 497, 302, 135], "600 K": [827, 628, 432, 249], "900 K": [893, 695, 497, 304]}}, "conductivity_over_relaxation_time_1e18_per_ohm_m_s": {"300 K": [0.011, 0.11, 1.0, 9.2], "600 K": [0.0076, 0.075, 0.75, 6.6], "900 K": [0.0053, 0.053, 0.53, 4.8]}, "conductivity_over_relaxation_time_by_axis_1e18_per_ohm_m_s": {"a": {"300 K": [0.015, 0.15, 1.5, 12], "600 K": [0.0098, 0.098, 0.96, 8.2], "900 K": [0.0063, 0.063, 0.62, 5.5]}, "b": {"300 K": [0.014, 0.14, 1.4, 13], "600 K": [0.011, 0.11, 1.1, 9.6], "900 K": [0.0076, 0.076, 0.75, 6.9]}, "c": {"300 K": [0.0024, 0.024, 0.23, 2.0], "600 K": [0.0021, 0.021, 0.21, 2.1], "900 K": [0.0021, 0.021, 0.21, 2.1]}}, "fermi_level_below_the_valence_band_top_eV": {"300 K": [-0.15, -0.09, -0.03, 0.06], "600 K": [-0.35, -0.24, -0.12, 0.02], "900 K": [-0.59, -0.41, -0.23, -0.04]}, "conductivity_mass_in_electron_masses": {"300 K": [2.7, 2.7, 2.7, 3.1], "600 K": [3.7, 3.7, 3.8, 4.3], "900 K": [5.3, 5.3, 5.4, 5.8]}, "seebeck_mass_in_electron_masses": {"300 K": [4.7, 4.7, 4.6, 4.2], "600 K": [4.2, 4.2, 4.2, 4.0], "900 K": [4.1, 4.1, 4.1, 4.0]}, "highest_power_factor_over_relaxation_time_1e10_W_per_m_K2_s": {"300 K": 14, "600 K": 21, "900 K": 25}, "doping_at_that_power_factor_per_cm3": {"300 K": 5e+20, "600 K": 1e+21, "900 K": 1e+21}, "seebeck_coefficient_at_that_power_factor_microvolt_per_K": {"300 K": 167, "600 K": 182, "900 K": 226}, "gap_of_these_bands_eV": 3.06}, "structure": {"cell": {"a": 8.649, "b": 4.851, "c": 7.482}, "sites": [["Ga", "2a", 0, 0.0274, 0], ["Nb", "2b", 0.5, 0.0114, 0.1856], ["Nb", "4c", 0.1914, 0.488, 0.7612], ["O", "2a", 0, 0.2435, 0.3108], ["O", "2a", 0, 0.2571, 0.6676], ["O", "2b", 0.5, 0.1556, 0.9682], ["O", "4c", 0.1582, 0.3023, 0.9905], ["O", "4c", 0.3234, 0.2374, 0.6535], ["O", "4c", 0.3394, 0.2557, 0.3012]], "relaxed_in": "r²SCAN", "starting_structure": "a calculated one from the Open Quantum Materials Database"}, "ground_state": {"method": "r²SCAN", "program": "dft", "energy_above_hull_meV_per_atom": 90, "magnetic_order": "none"}, "notes_on_the_results": {"notes": ["The bands have a gap of 3.06 eV, against a gap of 3.06 eV without spin–orbit coupling.", "Within 0.3 eV of their top, the valence bands have maxima at the zone-boundary point k = (0, 0, 0.5) (one valley, shared by 2 bands), at Γ (one valley, 0.11 eV lower), at a point near k = (0.5, 0.29, 0) (2 valleys, 0.14 eV lower), at the zone-boundary point k = (0, 0, 0.5) (one valley, shared by 2 bands, 0.20 eV lower) and further off at other points. Here k is in the reciprocal axes of the conventional cell. Valleys with a barrier of under 15 meV between them count as one. Where two bands cross, the interpolation can make the crossing look like a valley.", "The sums count the calculated bands' states within 1.2 eV of the band edges, with BoltzTraP2's limit on the Fermi function's argument (fd._FD_XMAX) set to 60. For the second set, our script finds the mean squared velocity at each energy in bins of 0.005 meV, on up to eight randomly shifted k-meshes.", "BoltzTraP2 interpolated the bands from 624 k-points that symmetry leaves distinct, and misses further points near the edges by about 1 meV. The crystal's lattice planes lie up to 8.6 Å apart, so each k-point near a band edge was put on a line of 12 across the zone, at right angles to those planes. As a check, the sums were repeated with lines of half as many, and with a Fourier series that is smoother from one line to the next, each time with other random shifts. That changes the given tables of Seebeck coefficients and conductivities by 3% or less, with a coefficient's size taken as at least 86 μV/K and at most 500.", "The highest power factor is sought among the dopings of 10¹⁷ to 10²¹ per cm³ that give the coefficient the carriers' own sign, and leave the Fermi level within 0.5 eV of the gap. At 900 K it is still rising at one of those limits.", "The remaining notes are on the crystal's structure and ground state.", "The crystal's relaxation began in space group P2_1 with 26 atoms in the primitive cell, and ended within 0.03 Å of the higher symmetry of space group Pmc2_1."]}, "run_times": {"this_property": ["r²SCAN+SOC single point with band energies, 3 runs (26 atoms, 36 k-points): from 65 s (bands at 48 k-points) to 2.1 min (bands at 110 k-points) on 16 vCPUs, summing to 4.3 min.", "r²SCAN+SOC single point with band energies, 3 runs (26 atoms, 36 k-points): from 2.0 min (bands at 127 k-points) to 13 min (bands at 126 k-points) on 16 vCPUs (Intel Xeon), summing to 19 min.", "BoltzTraP2, band interpolation and Boltzmann transport, 3 runs (26 atoms, 44 bands): from 46 s (624 irreducible k-points) to 52 s (459 irreducible k-points) on 4 vCPUs (AMD EPYC), summing to 2.4 min.", "BoltzTraP2, band interpolation and search for valleys (26 atoms, 44 bands, 250 irreducible k-points): 3 s on 4 vCPUs (AMD EPYC).", "Together these used 6.3 vCPU-hours."]}}